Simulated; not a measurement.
{"formula": "V2O4(SO4)", "space_group": "Pnma", "property": "effective masses", "method": {"name": "r²SCAN+rVV10 without spin–orbit coupling or phonons, as the bare bands' conductivity masses, averaged over each edge's carriers at 300 K", "program": "The DFT code and BoltzTraP2 26.3.1"}, "notes": ["A carrier's mass is the harmonic mean over directions.", "The distance to the next band is the least at one k-point, among the states within 0.1 eV of the edge.", "The remaining notes are on the crystal's structure and ground state.", "The gap in r²SCAN+rVV10 is typically 20 to 30% too narrow, by our tests."], "caution": "Some of these results are doubtful; see the notes after them.", "structure": {"cell": {"a": 5.312, "b": 12.616, "c": 8.699}, "sites": [["V", "8d", 0.1661, 0.0442, 0.1196], ["S", "4c", 0.454, 0.25, 0.003], ["O", "4c", 0.0921, 0.25, 0.3549], ["O", "4c", 0.5824, 0.25, 0.8599], ["O", "8d", 0.0687, 0.5358, 0.7322], ["O", "8d", 0.2371, 0.6564, 0.5023], ["O", "8d", 0.1753, 0.5634, 0.0186]], "relaxed_in": "r²SCAN+rVV10", "starting_structure": "a calculated one from the Alexandria database"}, "values": {"electron_mass_mₑ": 1.6, "electron_masses_by_direction_mₑ": {"along a": 0.6, "along c": 7.2, "along b": 7.4}, "electron_density_of_states_mass_mₑ": 2.8, "effective_density_of_conduction_states_at_300_K_per_cm3": 1.2e+20, "conduction_bottom_at": "Γ", "distance_to_the_next_conduction_band_eV": 0.0, "hole_mass_mₑ": 5.2, "hole_masses_by_direction_mₑ": {"along c": 3.6, "along b": 5.1, "along a": 9.5}, "hole_density_of_states_mass_mₑ": 4.7, "effective_density_of_valence_states_at_300_K_per_cm3": 2.6e+20, "valence_top_at": "Γ", "distance_to_the_next_valence_band_eV": 0.0}, "ground_state": {"method": "r²SCAN+rVV10", "program": "dft", "energy_above_hull_meV_per_atom": 84, "magnetic_order": "none"}, "notes_on_the_results": {"notes": ["The gap of these bands, 1.38 eV, is well under HSE06's with spin–orbit coupling, 2.45, so their edges may be other states than the real ones, or have other shapes.", "The remaining notes are on the crystal's structure and ground state.", "The crystal's relaxation moved far from the starting structure.", "The crystal's strongest bonds, judged by their lengths, formed chains before its relaxation, and now form a three-dimensional network."], "on_the_method": {"known_error": "We have no test on bands as narrow as its holes', whose masses depend strongly on the functional, and whose real carriers often hop as small polarons."}}, "run_times": {"this_property": ["r²SCAN+rVV10 single point with band energies, 5 runs (44 atoms, 24 k-points): from 16 s (bands at 26 k-points) to 80 s (bands at 320 k-points) on 16 vCPUs (AMD EPYC), summing to 4.4 min.", "BoltzTraP2, band interpolation and Boltzmann transport (44 atoms, 12 bands, 337 irreducible k-points): 5 s on 4 vCPUs (AMD EPYC).", "Together these used 70 vCPU-minutes."]}}